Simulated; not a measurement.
{"formula": "Rb2CaZnAs2", "space_group": "Ibam", "property": "relaxed structure and formation energy", "method": {"name": "r²SCAN+rVV10", "program": "dft"}, "notes": ["A learned potential took the relaxation's first steps, and DFT finished it. No distortion of lower symmetry was looked for, except any that an order of spins or orbitals brings, so the crystal may be unstable against one.", "The hull is built from a list of measured and predicted phases of these elements, in the same method. Most of those were relaxed by a learned potential and then loosely by DFT, which in a few left the potential's cell as it was.", "The formation energy is relative to bcc Rb, fcc Ca, hcp Zn and grey As.", "Our list of phases has no other structure of this formula, so none was compared.", "The gap in r²SCAN+rVV10 is typically 20 to 30% too narrow, by our tests."], "structure": {"cell": {"a": 6.725, "b": 15.548, "c": 6.814}, "sites": [["Rb", "8j", 0.2323, 0.3207, 0], ["Ca", "4a", 0, 0, 0.25], ["Zn", "4b", 0.5, 0, 0.25], ["As", "8j", 0.2196, 0.5885, 0]], "relaxed_in": "r²SCAN+rVV10", "before_relaxation": {"source": "a calculated one from the Alexandria database", "space_group": "Ibam", "cell": {"a": 6.816, "b": 15.895, "c": 6.941}, "sites": [["Rb", "8j", 0.2277, 0.322, 0], ["Ca", "4a", 0, 0, 0.25], ["Zn", "4b", 0.5, 0, 0.25], ["As", "8j", 0.2212, 0.5875, 0]]}}, "values": {"formation_energy_eV_per_atom": -0.773, "energy_above_hull_meV_per_atom": 35, "cohesive_energy_eV_per_atom": 2.72, "band_gap_eV": 1.29, "gap_is_direct": false, "least_direct_gap_eV": 1.57, "density_g_per_cm3": 3.97, "volume_Å3_per_atom": 29.69, "magnetic_order": "none", "dimensions_of_bonding": 3, "is_polar": false, "nearest_neighbours_Å": {"Zn–As": 2.64, "Ca–As": 2.89, "Rb–As": 3.35}, "neighbours": {"Rb": "5 As at 3.35 to 3.95 Å, 2 Zn at 3.62 Å and 2 Ca at 3.73 Å [1 more As at 4.16 Å]", "Ca": "4 As at 2.89 Å and 2 Zn at 3.36 Å [CaAs₄ tetrahedron, angles 99 to 123°]", "Zn": "4 As at 2.64 Å and 2 Ca at 3.36 Å [ZnAs₄ tetrahedron, angles 100 to 117°]", "As": "2 Zn at 2.64 Å, 2 Ca at 2.89 Å and 5 Rb at 3.35 to 3.95 Å"}, "shortest_distances_of_other_pairs_Å": {"Ca–Ca": 3.41, "Zn–Zn": 3.41}, "lowest_mixture_of_other_formulas": [{"formula": "Rb4ZnAs2", "space_group": "R-3m", "share_of_atoms": 0.583, "formation_energy_eV_per_atom": -0.553, "structure_is_by_analogy": true}, {"formula": "Ca2ZnAs2", "space_group": "Cmc2_1", "share_of_atoms": 0.417, "formation_energy_eV_per_atom": -1.164, "structure_is_by_analogy": true}], "energy_above_that_mixture_meV_per_atom": 35}, "notes_on_the_results": {"notes": ["Through its 4 As, Ca shares edges with 2 Ca and 2 Zn, and corners with 4 Zn. Through its 4 As, Zn shares edges with 2 Ca and 2 Zn, and corners with 4 Ca. That count leaves out Rb.", "No moments survive from a start with parallel spins.", "The band gap is indirect, from a point near k = (0.46, 0, 0.03) to Γ. The least direct gap lies at Γ. Here k is in the reciprocal axes of the conventional cell."], "on_the_method": {"known_error": "On compounds with a large volume per atom in our tests, it missed measured formation enthalpies by 0.06 eV per atom and volumes by 1.7% on average. Its competing phases and elements may have used any of our builds. Put on one zero, their energies agreed within 0.13 meV per atom in nine of ten, but about one magnetic run in fifty ended in another state."}}, "run_times": {"relaxation_and_ground_state": ["The learned potential PET-MAD, first guess at the structure, which DFT may not use (12 atoms): 9 s on 4 vCPUs (AMD EPYC).", "r²SCAN+rVV10 single point, 2 runs (12 atoms): 30 s (32 k-points, spin-polarised) and 32 s (120 k-points) on 4 vCPUs (Intel Xeon).", "r²SCAN+rVV10 relaxation (12 atoms, 32 k-points, 6 steps): 15 s on 16 vCPUs (Intel Xeon).", "r²SCAN+rVV10 single point with band energies (12 atoms, 32 k-points, bands at 61 k-points): 18 s on 16 vCPUs (Intel Xeon).", "r²SCAN+rVV10 single point with band energies, 2 runs (12 atoms, 32 k-points): 22 s (bands at 21 k-points) and 23 s (bands at 15 k-points) on 4 vCPUs (Intel Xeon).", "Together these used 17 vCPU-minutes."]}}